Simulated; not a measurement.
{"formula": "TaW", "space_group": "P2_1/m", "property": "electric field gradients and quadrupole couplings", "method": {"name": "r²SCAN", "program": "dft", "known_error": "In our tests on 74 crystals, 83 quadrupole couplings of various elements lay typically 10% from the measured ones, and within 25% four times in five, though small ones can be far off."}, "notes": ["The gradients are for atoms at rest. Vzz is the tensor's principal value of largest size. A coupling is the size of eQVzz/h, for the isotope's tabulated quadrupole moment Q (Stone, IAEA, INDC(NDS)-0833, 2021).", "Spin–orbit coupling is left out, which can move the gradients at and beside Ta and W. In our tests it moved some heavy elements' by next to nothing, and Bi's in Bi₂Se₃ by over half.", "We haven't compared a gradient at W with measurement, so the known error doesn't cover it."], "caution": "Some of these results are doubtful; see the notes after them.", "values": {"sites": {"Ta": {"Vzz_1e21_V_per_m2": 4.63, "asymmetry": 1.0, "isotope": "181Ta", "quadrupole_coupling_size_MHz": 355, "highest_NQR_line_MHz": 67.9}, "W": {"Vzz_1e21_V_per_m2": 3.79, "asymmetry": 0.56}}}, "structure": {"cell": {"a": 2.82, "b": 4.554, "c": 5.325, "beta": 100.76}, "sites": [["Ta", "2e", 0.1326, 0.25, 0.373], ["W", "2e", 0.6193, 0.25, 0.8777]], "relaxed_in": "r²SCAN", "starting_structure": "a calculated one from the Alexandria database"}, "ground_state": {"method": "r²SCAN", "program": "dft", "energy_above_hull_meV_per_atom": 40, "magnetic_order": "none"}, "notes_on_the_results": {"notes": ["By Löwdin's projections, Ta's d orbitals hold 4.14 electrons, and dxy + dx²−y² − (dxz + dyz)/2 − dz² is −0.02, with z along the axis of Vzz. These counts move charge from anions to cations, so they compare only between sites with like neighbours, and to about 0.03 electron. A positive imbalance makes Vzz more positive, but uneven p orbitals, which aren't counted, often outweigh it.", "At W, a coarser mesh of k-points may change the gradient by up to a quarter, or by 0.04 × 10²¹ V/m² where it is small.", "Where the asymmetry is near 1, Vzz's sign and axis say little.", "The remaining notes are on the crystal's structure and ground state.", "The crystal lies 40 meV per atom above another structure of this formula, one from OQMD in space group Imma."]}, "run_times": {"this_property": ["r²SCAN single point with electric field gradients, 2 runs (4 atoms): 16 s (5,742 k-points) and 43 s (15,232 k-points) on 16 vCPUs (AMD EPYC).", "r²SCAN single point (4 atoms, 3,240 k-points): 13 s on 16 vCPUs (AMD EPYC).", "Together these used 19 vCPU-minutes."]}}